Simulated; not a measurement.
{"formula": "SrMgIrZn2", "space_group": "P4/mmm", "property": "Bader charges", "method": {"name": "r²SCAN, with Bader's analysis of the density", "program": "our DFT code", "known_error": "In our tests on over 100 crystals, our DFT code's and VASP's mean charges of an element differed by 0.01 e in the median, and by about 0.3 e at most, in perchlorates, where our DFT code's match a calculation with all the electrons."}, "notes": ["A Bader charge is not an oxidation state: in a salt it's usually smaller, and in an alloy it also counts how the atoms share the space.", "Our own script averages the atoms' charges, and gives any maximum of the density on a bond between two like atoms of a non-metal or metalloid to those atoms.", "Electrons between the atoms, as in an electride, count as an atom's unless the density has a maximum there.", "The values leave out spin–orbit coupling."], "values": {"mean_charges_e": {"Sr": 1.4, "Mg": 1.31, "Ir": -2.52, "Zn": -0.1}, "mean_basin_volumes_Å3": {"Sr": 22.0, "Mg": 10.0, "Ir": 38.6, "Zn": 22.6}}, "structure": {"cell": {"a": 4.868, "c": 4.886}, "sites": [["Sr", "1a", 0, 0, 0], ["Mg", "1c", 0.5, 0.5, 0], ["Ir", "1d", 0.5, 0.5, 0.5], ["Zn", "2e", 0, 0.5, 0.5]], "relaxed_in": "r²SCAN", "starting_structure": "a calculated one from the Alexandria database"}, "ground_state": {"method": "r²SCAN", "program": "our DFT code", "energy_above_hull_meV_per_atom": 67, "magnetic_order": "none"}, "run_times": {"this_property": ["Our DFT code, r²SCAN single point with Bader charges (5 atoms, 686 k-points): 20 s on 4 vCPUs (Intel Xeon)."]}}